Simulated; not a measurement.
{"formula": "YNiIrSi2", "space_group": "I-4m2", "property": "band gap", "method": {"name": "HSE06, without phonons or spin–orbit coupling", "program": "dft", "known_error": "In our tests HSE06 closed several narrow gaps, of up to 0.3 eV, and an optical one of 0.75 eV. A zero can also be false where the real crystal has a lower symmetry."}, "notes": ["An atomic sphere holds only a third to three quarters of a 4d or 5d ion's spin."], "caution": "The crystal's structure or ground state is in some doubt; see the notes after the results.", "values": {"band_gap_eV": 0.0, "sizes_of_the_largest_moments_within_atomic_spheres_μB": {"Ni": 0.64, "Ir": 0.14}}, "structure": {"cell": {"a": 3.975, "c": 9.921}, "sites": [["Y", "2a", 0, 0, 0], ["Ni", "2c", 0, 0.5, 0.25], ["Ir", "2d", 0, 0.5, 0.75], ["Si", "4e", 0, 0, 0.3782]], "relaxed_in": "r²SCAN", "starting_structure": "a calculated one from the Open Quantum Materials Database"}, "ground_state": {"method": "r²SCAN", "program": "dft", "energy_above_hull_meV_per_atom": 35, "band_gap_eV": 0.0, "band_gap_with_spin_orbit_eV": 0.0, "magnetic_order": "antiferromagnetic"}, "notes_on_the_results": {"notes": ["The remaining notes are on the crystal's structure and ground state.", "DFT often gives a metal weak moments that the real one lacks, so this one's may not be real."]}, "run_times": {"this_property": ["HSE06 single point with band energies (10 atoms, 147 k-points, bands at 11 k-points, spin-polarised): 70 s on 16 vCPUs (AMD EPYC).", "HSE06 single point (10 atoms, 147 k-points, spin-polarised): 66 s on 16 vCPUs (AMD EPYC).", "Together these used 36 vCPU-minutes."]}}